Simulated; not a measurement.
{"formula": "TeO2", "space_group": "Fdd2", "property": "Pockels effect", "method": {"name": "r²SCAN perturbation theory for χ⁽²⁾, the Raman tensors, the Born charges and the vibrations at Γ, in a clamped cell at 0 K and at low optical frequency", "program": "The DFT code, with our own scripts for combining those by Veithen, Gonze and Ghosez's formula", "known_error": "In our tests on ten bulk crystals with gaps over 1.5 eV in r²SCAN, a main entry was typically 16% from the measured one and 0.6 to 1.3 times it, but three or four times off against films of AlN and GaN, and other entries were rougher."}, "notes": ["r is in Voigt's notation, with x, y and z along a, b and c. Symmetry gives the entries that aren't listed, and all change sign in the inverted crystal.", "Each largest value is over all polarisations of the light and directions of the field. The field's sense, which isn't given, is the one that makes r positive, and its parts' signs follow that.", "A field E changes the refractive index n by −n³rE/2.", "The values leave out spin–orbit coupling.", "The remaining notes are on the crystal's structure and ground state.", "The gap in r²SCAN is typically 20 to 30% too narrow, by our tests."], "values": {"largest_r_pm_per_V": 7.13, "largest_n3r_pm_per_V": 60.6, "largest_n3r_over_the_permittivity_along_the_field_pm_per_V": 6.66, "of_the_largest_r": {"light_polarised": "at θ = 41° from z and φ = 90° from x", "field": "at θ = 62° from z and φ = 90° from x", "electrons_part_pm_per_V": 1.43, "ions_part_pm_per_V": 5.7, "clamped_permittivity_along_the_field": 22.4, "vibrations_that_give_most": [{"frequency_cm-1": 270, "part_pm_per_V": 4.36, "kinetic_energy": "83% on O and 17% on Te"}, {"frequency_cm-1": 633, "part_pm_per_V": 0.62, "kinetic_energy": "92% on O"}]}, "of_the_largest_n3r": {"light_polarised": "at θ = 53° from z and φ = 90° from x", "field": "at θ = 65° from z and φ = 90° from x", "refractive_index": 2.085, "r_pm_per_V": 6.69, "electrons_part_pm_per_V": 1.24, "ions_part_pm_per_V": 5.45, "vibrations_that_give_most": [{"frequency_cm-1": 270, "part_pm_per_V": 4.38, "kinetic_energy": "83% on O and 17% on Te"}]}, "of_the_largest_n3r_over_the_permittivity": {"light_polarised": "at θ = 40° from z and φ = 90° from x", "field": "at θ = 8° from z and φ = 90° from x", "refractive_index": 1.989, "r_pm_per_V": 4.33, "electrons_part_pm_per_V": 1.47, "ions_part_pm_per_V": 2.86, "clamped_permittivity_along_the_field": 5.11, "vibrations_that_give_most": [{"frequency_cm-1": 633, "part_pm_per_V": 1.3, "kinetic_energy": "92% on O"}, {"frequency_cm-1": 452, "part_pm_per_V": 0.86, "kinetic_energy": "90% on O and 10% on Te"}]}, "r_pm_per_V": {"r42": -6.32, "r51": -4.77, "r33": -4.72, "r13": -1.67, "r23": -1.66}, "electrons_parts_pm_per_V": {"r42": -0.91, "r51": -0.21, "r33": -1.89, "r13": -0.16, "r23": -0.59}, "ions_parts_pm_per_V": {"r42": -5.41, "r51": -4.56, "r33": -2.83, "r13": -1.51, "r23": -1.06}, "refractive_indices_for_light_polarised": {"along a": 2.147, "along b": 2.28, "along c": 1.839}}, "measured": ["Measured on TeO2 (P41212): refractive index 2.26 (in the basal plane).", "Measured on TeO2 (tetragonal, P41212): refractive index 2.352 (at 1000 nm, along c).", "Measured on TeO2 (tetragonal, P41212): refractive index 2.258 (single crystal, at 632.8 nm, in the basal plane).", "Measured on TeO2 (tetragonal, P41212): refractive index 2.4295 (at 589 nm, along c).", "Measured on TeO2 (phase not stated): refractive index 2.18 (single crystal, in the basal plane, long-wavelength limit).", "Measured on TeO2 (phase not stated): refractive index 2.32 (single crystal, along c, long-wavelength limit)."], "structure": {"cell": {"a": 8.207, "b": 10.389, "c": 4.496}, "sites": [["Te", "8a", 0, 0, 0], ["O", "16b", 0.1015, 0.1879, 0.9641]], "relaxed_in": "r²SCAN", "starting_structure": "a calculated one from the Alexandria database"}, "ground_state": {"method": "r²SCAN", "program": "dft", "energy_above_hull_meV_per_atom": 15, "magnetic_order": "none"}, "notes_on_the_results": {"notes": ["The electrons' response keeps r²SCAN's own gap, which is about 3.6 eV on its k-mesh, though a mesh can miss the band edges. The cell is clamped, as above its acoustic resonances, so the part that a piezoelectric strain adds is left out.", "The remaining notes are on the crystal's structure and ground state.", "The crystal lies 15 meV per atom above another structure of this formula, a measured one (COD 1520934) in space group P2_12_12_1.", "Another structure of this formula, a measured one (COD 1530871) in space group P4_32_12, lies 14 meV per atom below the crystal."]}, "run_times": {"this_property": ["r²SCAN DFPT Raman tensors and χ⁽²⁾ with their ground state (6 atoms, 4×4×4 k-mesh, further k-points of its own for the field's response): 21 s on 16 vCPUs (AMD EPYC).", "r²SCAN DFPT Γ-point phonons, permittivity and Born charges with their ground state (6 atoms, 5×5×5 k-mesh, further k-points of its own for the field's response): 11 s on 16 vCPUs (AMD EPYC).", "Together these used 8.5 vCPU-minutes."]}}